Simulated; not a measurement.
{"formula": "Pd8Zn2In", "space_group": "C2/m", "property": "electric field gradients and quadrupole couplings", "method": {"name": "r²SCAN", "program": "our DFT code", "known_error": "In our tests on 74 crystals, 83 quadrupole couplings of various elements lay typically 10% from the measured ones, and within 25% four times in five, though small ones can be far off."}, "notes": ["The gradients are for atoms at rest. Vzz is the tensor's principal value of largest size. A coupling is the size of eQVzz/h, for the isotope's tabulated quadrupole moment Q (Stone, IAEA, INDC(NDS)-0833, 2021). A site's number counts its element's sites in the structure's order.", "Spin–orbit coupling is left out, which can move the gradients at and beside In. In our tests it moved some heavy elements' by next to nothing, and Bi's in Bi₂Se₃ by over half."], "caution": "Some of these results are doubtful; see the notes after them.", "structure": {"cell": {"a": 13.852, "b": 4.031, "c": 6.181, "beta": 106.83}, "sites": [["Pd", "4i", 0.1009, 0, 0.4673], ["Pd", "4i", 0.1814, 0, 0.9223], ["Pd", "4i", 0.3523, 0, 0.7932], ["Pd", "4i", 0.4559, 0, 0.273], ["Zn", "4i", 0.2772, 0, 0.3505], ["In", "2a", 0, 0, 0]], "relaxed_in": "r²SCAN", "starting_structure": "a calculated one from the Alexandria database"}, "values": {"sites": {"Pd1": {"Vzz_1e21_V_per_m2": 2.8, "asymmetry": 0.58, "isotope": "105Pd", "quadrupole_coupling_size_MHz": 44.7, "highest_NQR_line_MHz": 12.7}, "Pd2": {"Vzz_1e21_V_per_m2": 3.4, "asymmetry": 0.15, "isotope": "105Pd", "quadrupole_coupling_size_MHz": 54.3, "highest_NQR_line_MHz": 16.2}, "Pd3": {"Vzz_1e21_V_per_m2": -4.47, "asymmetry": 0.73, "isotope": "105Pd", "quadrupole_coupling_size_MHz": 71.3, "highest_NQR_line_MHz": 19.7}, "Pd4": {"Vzz_1e21_V_per_m2": 3.12, "asymmetry": 0.94, "isotope": "105Pd", "quadrupole_coupling_size_MHz": 49.7, "highest_NQR_line_MHz": 13.3}, "Zn": {"Vzz_1e21_V_per_m2": -1.56, "asymmetry": 0.16, "isotope": "67Zn", "quadrupole_coupling_size_MHz": 4.6, "highest_NQR_line_MHz": 1.37}, "In": {"Vzz_1e21_V_per_m2": -4.31, "asymmetry": 0.63, "Vzz_axis": "at 15° to its shortest bond (to Pd)", "isotope": "115In", "quadrupole_coupling_size_MHz": 80.4, "highest_NQR_line_MHz": 13.0}}}, "ground_state": {"method": "r²SCAN", "program": "our DFT code", "energy_above_hull_meV_per_atom": 25, "magnetic_order": "none"}, "notes_on_the_results": {"notes": ["By Löwdin's projections, In's p orbital along the axis of Vzz holds 0.73 electrons, and the two across it 0.70 each on average. These counts move charge from anions to cations, so they compare only between sites with like neighbours, and to about 0.03 electron. In our tests an imbalance of under 0.2 electron followed the gradient poorly.", "The gradient at Pd1, Pd2, Pd3 and Pd4 is what is left of large parts that cancel. In our repeats of gradients over 0.3 × 10²¹ V/m² that passed our other checks, our DFT code's and VASP's sizes differed by over a quarter at 3 of 36 sites of Pd and 12 of 55 of Pt.", "At Pd1, Pd2, Pd3, Pd4 and Zn, a coarser mesh of k-points may change the gradient by up to a quarter, or by 0.04 × 10²¹ V/m² where it is small.", "Where the asymmetry is near 1, Vzz's sign and axis say little."]}, "run_times": {"this_property": ["Our DFT code, r²SCAN single point with electric field gradients, 2 runs (11 atoms): 19 s (576 k-points) and 31 s (1,280 k-points) on 16 vCPUs (AMD EPYC).", "Our DFT code, r²SCAN single point (11 atoms, 576 k-points): 24 s on 16 vCPUs (AMD EPYC).", "Together these used 20 vCPU-minutes."]}}